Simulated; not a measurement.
{"formula": "HgI2", "space_group": "P4_2/nmc", "property": "phonon spectrum", "method": {"name": "harmonic phonons by finite displacements in r²SCAN+rVV10", "program": "The DFT code for the forces and phonopy 4.13 for the interpolation, with our own scripts for the force constants and sums", "known_error": "In our tests of r²SCAN on insulators without moments, the highest optical frequency at Γ, without any longitudinal shift, was typically 1.3% from the measured one (91 crystals) and the entropy at 298 K 1.2% (62), with nine in ten within about 6 and 4%, but one soft polar mode was 30% too low."}, "notes": ["The force constants are from frozen waves at 8 distinct wavevectors, on a superlattice that is at least 12 Å across.", "The LO–TO splitting is from Born charges and ε∞ found by perturbation theory with r²SCAN.", "The sums over the modes are given whether or not the crystal survives to each temperature, and leave out anharmonicity and thermal expansion.", "An instability between the calculated wavevectors could be missed, as could a weak one to a uniform strain.", "The Debye temperature is that of a Debye spectrum with the same mean frequency, and can lie far from the usual one, which rests on the sound waves.", "The dispersion's lines are in the reciprocal axes of the conventional cell, and run from Γ up to the wave that doubles the primitive cell. A point with * is interpolated, which is least sure for the lowest branches, and can make a real mode imaginary. At ζ = 0 the longitudinal modes have their shift for that direction.", "The values leave out spin–orbit coupling.", "The remaining notes are on the crystal's structure and ground state.", "The gap of a halide in r²SCAN+rVV10 is typically 25 to 35% too narrow, by our tests.", "With spin–orbit coupling a gap in r²SCAN+rVV10 is usually too narrow, so it needn't be nearer the real one than the gap without."], "caution": "Some of these results are doubtful; see the notes after them.", "structure": {"origin_choice": 2, "cell": {"a": 4.4, "c": 12.466}, "sites": [["Hg", "2a", 0.75, 0.25, 0.75], ["I", "4d", 0.25, 0.25, 0.1085]], "relaxed_in": "r²SCAN+rVV10", "starting_structure": "a measured one from the Crystallography Open Database"}, "values": {"has_imaginary_modes": false, "highest_frequency_cm-1": 136, "optical_frequencies_at_gamma_cm-1": [12, 12, 17, 17, 29, 29, 29, 101, 101, 102, 110, 110, 110, 120, 136], "frequencies_at_zone_boundary_cm-1": {"Z": [8, 8, 12, 12, 19, 19, 20, 20, 27, 27, 101, 101, 106, 106, 110, 110, 135, 135], "X": [14, 14, 22, 22, 23, 23, 38, 38, 55, 55, 104, 104, 110, 110, 121, 121, 136, 136], "R": [14, 14, 22, 22, 26, 26, 36, 36, 55, 55, 104, 104, 110, 110, 121, 121, 136, 136], "M": [22, 22, 40, 40, 41, 41, 44, 44, 53, 53, 119, 119, 119, 119, 125, 125, 134, 134], "A": [23, 23, 40, 40, 40, 40, 43, 43, 54, 54, 119, 119, 119, 119, 125, 125, 134, 134]}, "dispersion_cm-1": {"(ζ, 0, 0)": {"ζ = 0": [0, 0, 0, 12, 17, 17, 27, 29, 29, 29, 101, 103, 110, 110, 110, 120, 126, 136], "ζ = 1/8*": [8, 11, 14, 18, 21, 23, 24, 29, 34, 37, 101, 103, 109, 110, 115, 120, 126, 135], "ζ = 1/4*": [14, 16, 20, 21, 22, 28, 28, 33, 44, 47, 102, 105, 109, 110, 118, 126, 127, 135], "ζ = 3/8*": [14, 17, 19, 22, 23, 25, 35, 38, 52, 54, 103, 106, 108, 111, 119, 124, 134, 136], "ζ = 1/2": [14, 14, 22, 22, 23, 23, 38, 38, 55, 55, 104, 104, 110, 110, 121, 121, 136, 136]}, "(ζ, ζ, 0)": {"ζ = 0": [0, 0, 0, 12, 17, 17, 27, 29, 29, 29, 101, 103, 110, 110, 110, 120, 126, 136], "ζ = 1/8*": [12, 19, 22, 22, 23, 25, 27, 33, 33, 36, 104, 108, 109, 114, 116, 120, 127, 131], "ζ = 1/4": [19, 24, 28, 28, 28, 37, 38, 39, 43, 48, 109, 109, 117, 120, 123, 125, 125, 129], "ζ = 3/8*": [20, 25, 34, 36, 37, 42, 43, 43, 50, 53, 115, 115, 118, 120, 126, 127, 130, 132], "ζ = 1/2": [22, 22, 40, 40, 41, 41, 44, 44, 53, 53, 119, 119, 119, 119, 125, 125, 134, 134]}, "(0, 0, ζ)": {"ζ = 0": [0, 0, 0, 12, 12, 17, 17, 29, 29, 29, 101, 101, 103, 110, 110, 110, 133, 136], "ζ = 1/8*": [3, 3, 5, 12, 12, 17, 17, 29, 29, 29, 101, 101, 103, 109, 110, 110, 133, 136], "ζ = 1/4*": [6, 6, 11, 12, 12, 18, 18, 27, 28, 28, 101, 101, 104, 109, 110, 110, 134, 136], "ζ = 3/8*": [7, 7, 12, 12, 16, 18, 18, 24, 27, 27, 101, 101, 105, 107, 110, 110, 134, 135], "ζ = 1/2": [8, 8, 12, 12, 19, 19, 20, 20, 27, 27, 101, 101, 106, 106, 110, 110, 135, 135]}}, "density_of_states": {"bin_width_cm-1": 10, "percent_of_modes": [0, 8, 19, 15, 7, 6, 0, 0, 0, 0, 10, 16, 10, 8]}, "mean_frequency_cm-1": 71, "mean_frequency_by_element_cm-1": {"Hg": 59, "I": 76}, "debye_temperature_of_the_mean_frequency_K": 135, "widest_gap_cm-1": 46, "branch_groups": [{"branches": 10, "range_cm-1": [0, 55], "kinetic_energy_percent": {"I": 60, "Hg": 40}}, {"branches": 8, "range_cm-1": [101, 136], "kinetic_energy_percent": {"I": 75, "Hg": 25}}], "zero_point_energy_meV_per_atom": 13.1, "vibrational_free_energy_meV_per_atom": {"50 K": 9, "100 K": -5, "200 K": -47, "298 K": -102, "600 K": -314, "1000 K": -656}, "vibrational_entropy_J_per_K_mol_atoms": {"50 K": 18.2, "100 K": 32.2, "200 K": 48.4, "298 K": 58.2, "600 K": 75.5, "1000 K": 88.2}, "isochoric_heat_capacity_J_per_K_mol_atoms": {"50 K": 17.4, "100 K": 22.3, "200 K": 24.2, "298 K": 24.6, "600 K": 24.9, "1000 K": 24.9}, "isochoric_specific_heat_at_298_K_J_per_g_K": 0.162, "mean_on_site_force_constant_N_per_m": {"Hg": 64, "I": 58}, "rms_displacement_along_one_axis_at_298_K_Å": {"Hg": 0.213, "I": 0.203}, "rms_displacement_along_one_axis_at_0_K_Å": {"Hg": 0.05, "I": 0.053}, "rms_displacement_by_axis_at_298_K_Å": {"Hg": {"c": 0.22, "perpendicular to c": 0.208}, "I": {"c": 0.184, "perpendicular to c": 0.212}}}, "measured": ["Measured: Debye temperature 94 K (tetragonal, 293 K, from elastic constants, Hill average of single-crystal elastic constants, ultrasonic pulse).", "Measured: Debye temperature 94 K (tetragonal, 293 K, from elastic constants, Hill average from single-crystal constants, ultrasonic pulse).", "Measured: heat capacity 18.5 cal/(mol K), or 25.8 J/(K·mol of atoms) (α).", "Measured: heat capacity 26.09 J/(K·mol of atoms) (298 K).", "Measured: heat capacity 77.4 J/(mol K) (298 K).", "Measured: highest zone-centre phonon 144 cm⁻¹ (red, single crystal, B1g mode; some weaker modes not observed, Raman).", "Measured: standard entropy 180 J/(mol K) (298 K).", "Measured: standard entropy 184 J/(mol K) (α, tetragonal).", "Measured: standard entropy 180 J/(mol K), or 60 J/(K·mol of atoms) (298 K)."], "ground_state": {"method": "r²SCAN+rVV10", "program": "dft", "energy_above_hull_meV_per_atom": 0, "magnetic_order": "none"}, "notes_on_the_results": {"notes": ["The optical frequencies at Γ are without the shift of the longitudinal modes, which takes none above the highest.", "The zone's boundary is listed only where a wave doubles the cell. The softest mode there has 71% of its kinetic energy on Hg and 29% on I, and moves the atoms mostly perpendicular to c. Hg moves furthest.", "The displacements are rough, since they rest on long waves that slide layers, chains or molecules past one another."]}, "run_times": {"this_property": ["r²SCAN+rVV10 single point, 5 runs (6 atoms, 128 k-points): 13 to 25 s each on 4 vCPUs (AMD EPYC), summing to 1.8 min.", "r²SCAN+rVV10 single point, 18 runs: from 14 s (12 atoms, 64 k-points) to 43 s (24 atoms, 32 k-points) on 16 vCPUs (AMD EPYC), summing to 7.2 min.", "r²SCAN DFPT permittivity and Born charges with their ground state (6 atoms, 100 k-points, further k-points of its own for the field's response): 26 s on 16 vCPUs (AMD EPYC).", "phonopy, phonon spectrum and thermal properties from given force constants (6 atoms): 2 s on 4 vCPUs (AMD EPYC).", "phonopy, phonon density of states from given force constants (6 atoms): 2 s on 4 vCPUs (AMD EPYC).", "phonopy, phonon dispersion from given force constants (6 atoms): 2 s on 4 vCPUs (AMD EPYC).", "Together these used 2.2 vCPU-hours."]}}